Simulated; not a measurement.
{"formula": "Sr2FeO3S", "space_group": "P4/nmm", "property": "electric field gradients and quadrupole couplings", "method": {"name": "r²SCAN", "program": "dft", "known_error": "In our tests on 74 crystals, none a known magnet or with a U, 83 quadrupole couplings lay typically 10% from the measured ones, but small ones can be far off, and in four salts with nearly degenerate d orbitals Fe's Mössbauer splittings were mostly 1.6 to 3 times too large."}, "notes": ["The gradients are for atoms at rest. Vzz is the tensor's principal value of largest size. A coupling is the size of eQVzz/h, for the isotope's tabulated quadrupole moment Q (Stone, IAEA, INDC(NDS)-0833, 2021). A site's number counts its element's sites in the structure's order.", "The gradients are those of the magnetic state, whose order, uneven filling of the orbitals or slight distortion can give a site a gradient or an asymmetry that the structure's symmetry forbids. Where it makes a site's atoms differ, the largest is given. An NQR line leaves out the hyperfine field of that order, which would split it.", "The remaining notes are on the crystal's structure and ground state.", "Without a U, r²SCAN can turn an insulating oxide or halide with moments into a metal.", "r²SCAN can give a metal moments that are too large, or that the real one lacks, and can choose the wrong order."], "caution": "Some of these results are doubtful; see the notes after them.", "values": {"sites": {"Sr1": {"Vzz_1e21_V_per_m2": -3.98, "asymmetry": 0.0, "isotope": "87Sr", "quadrupole_coupling_size_MHz": 29.3, "highest_NQR_line_MHz": 4.89}, "Sr2": {"Vzz_1e21_V_per_m2": 6.4, "asymmetry": 0.0, "isotope": "87Sr", "quadrupole_coupling_size_MHz": 47.2, "highest_NQR_line_MHz": 7.87}, "Fe": {"Vzz_1e21_V_per_m2": -1.63, "asymmetry": 0.0}, "O1": {"Vzz_1e21_V_per_m2": 5.32, "asymmetry": 0.0, "Vzz_axis": "along c (towards a neighbouring Fe)", "isotope": "17O", "quadrupole_coupling_size_MHz": 3.29, "highest_NQR_line_MHz": 0.988}, "O2": {"Vzz_1e21_V_per_m2": 10.9, "asymmetry": 0.14, "Vzz_axis": "at right angles to c (towards a neighbouring Fe)", "isotope": "17O", "quadrupole_coupling_size_MHz": 6.75, "highest_NQR_line_MHz": 2.02}, "S": {"Vzz_1e21_V_per_m2": 13.9, "asymmetry": 0.0, "isotope": "33S", "quadrupole_coupling_size_MHz": 23.4, "highest_NQR_line_MHz": 11.7}}}, "structure": {"origin_choice": 2, "cell": {"a": 3.969, "c": 13.521}, "sites": [["Sr", "2c", 0.25, 0.25, 0.0998], ["Sr", "2c", 0.25, 0.25, 0.3601], ["Fe", "2c", 0.25, 0.25, 0.7776], ["O", "2c", 0.25, 0.25, 0.917], ["O", "4f", 0.75, 0.25, 0.2256], ["S", "2c", 0.25, 0.25, 0.5969]], "relaxed_in": "r²SCAN", "starting_structure": "a calculated one from the Alexandria database"}, "ground_state": {"method": "r²SCAN", "program": "dft", "energy_above_hull_meV_per_atom": 155, "magnetic_order": "ferromagnetic", "kind_of_order_is_decided_in_this_method": false}, "notes_on_the_results": {"notes": ["By Löwdin's projections, O1's p orbital along the axis of Vzz holds 1.57 electrons, and the two across it 1.70 each on average; O2's p orbital along the axis of Vzz holds 1.52 electrons, and the two across it 1.74 each on average. These counts move charge from anions to cations, so they compare only between sites with like neighbours, and to about 0.03 electron. In our tests such counts followed large changes of a gradient, but not always those of about 10%.", "At Sr1, Sr2, Fe and S, a coarser mesh of k-points may change the gradient by up to a quarter, or by 0.04 × 10²¹ V/m² where it is small.", "The remaining notes are on the crystal's structure and ground state.", "The magnetic order is undecided, since the lowest states are too close to rank with confidence."]}, "run_times": {"this_property": ["r²SCAN single point with electric field gradients, 2 runs (14 atoms, spin-polarised): 17 s (400 k-points) and 30 s (864 k-points) on 16 vCPUs (AMD EPYC).", "r²SCAN single point (14 atoms, 400 k-points, spin-polarised): 28 s on 16 vCPUs (AMD EPYC).", "Together these used 20 vCPU-minutes."]}}